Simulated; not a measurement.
{"formula": "Y2CoAgC", "space_group": "P4/mmm", "property": "altermagnetism and spin splitting", "method": {"name": "r²SCAN", "program": "dft", "known_error": "Its classing of a given order agreed with a second analysis for all 137 antiferromagnets in our tests, so it is as sure as the calculated order and structure."}, "notes": ["In the calculated order, spins are opposed in all of the Co–Co pairs at 3.64 Å and in none at 5.02 Å. The real crystal's pattern can be another.", "The remaining notes are on the crystal's structure and ground state.", "r²SCAN can give a metal moments that are too large, or that the real one lacks, and can choose the wrong order."], "structure": {"cell": {"a": 5.019, "c": 3.637}, "sites": [["Y", "2e", 0, 0.5, 0.5], ["Co", "1a", 0, 0, 0], ["Ag", "1c", 0.5, 0.5, 0], ["C", "1b", 0, 0, 0.5]], "relaxed_in": "r²SCAN", "starting_structure": "a calculated one from the Open Quantum Materials Database"}, "values": {"is_altermagnet": false, "largest_spin_moment_within_a_sphere_μB": 1.04}, "ground_state": {"method": "r²SCAN", "program": "dft", "energy_above_hull_meV_per_atom": 0, "magnetic_order": "antiferromagnetic"}, "notes_on_the_results": {"notes": ["It isn't an altermagnet, since a translation takes one spin's atoms to the other's, which makes the two spins' bands the same at every k-point. None of the orders that were searched is one."]}}